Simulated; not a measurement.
{"formula": "SrBe2N2", "space_group": "I4/mcm", "property": "point defect", "of": {"defect": "O on N's site"}, "method": {"name": "r²SCAN supercell at one k-point, searched from several starting structures in PBEsol, relaxed in VASP, given its energies by single points in our DFT code, corrected for its size, and set against HSE06's band edges", "program": "VASP 6.6.1 for the supercells' structures, with our DFT code for their energies, our DFT code for the band edges and the permittivity, and pydefect 0.10.1 for the correction", "known_error": "Twenty donors' levels were 0.15 eV from measured ones on average, but the seven deeper than 0.1 eV were 0.4 off and the worst 1.4; formation energies were 0.5 eV off for Schottky and Frenkel pairs, nearly all in halides, and a like calculation of neutral oxygen vacancies was 0.8 eV off. All those tests but the oxygen vacancies' had VASP's energies for the supercells, and not our DFT code's. The cells weren't relaxed again in our DFT code, which would usually change the energies only slightly."}, "notes": ["Charges from +1 to −1 were calculated, in a supercell of 80 atoms whose images lie 10.9 Å apart. There, at one mean-value k-point, away from Γ, VASP relaxed ten defect structures with PBEsol, and then, with r²SCAN, the best at each charge that the defect held. A relaxation stops, often at its first step in the second functional, once it is predicted to gain under 4 meV more in the first or 8 meV in the second, and that gain is counted. One that runs out of steps may have up to 50 meV left. The size correction (after Kumagai and Oba) uses a static permittivity of 10.3 to 15.2 by axis.", "The remaining notes are on the crystal's structure and ground state.", "The gap in r²SCAN is typically 20 to 30% too narrow, by our tests."], "caution": "Some of these results are doubtful; see the notes after them.", "values": {"host_band_gap_eV": 3.06, "stable_charges": [1, 0], "further_charges_may_be_stable": true, "transition_levels": [{"charges": "+1/0", "above_valence_band_eV": 3.02, "below_conduction_band_eV": 0.04, "kind": "shallow donor"}], "formation_energy_with_fermi_level_at_valence_band_top_eV": {"+1": -1.94, "0": 1.08}, "formation_energy_with_fermi_level_in_mid_gap_eV": -0.41, "growth_for_these_energies": {"favours_the_defect": "most", "chemical_potentials_from_elements_at_0_K_eV": {"O": -5.92, "N": -2.99}, "in_equilibrium_with": ["solid SrO from the Materials Project", "solid SrBe₆ON₄ from OQMD", "solid SrBe₁₃ from the Materials Project"]}}, "structure": {"cell": {"a": 5.598, "c": 7.564}, "sites": [["Sr", "4a", 0, 0, 0.25], ["Be", "8h", 0.127, 0.627, 0], ["N", "8h", 0.3321, 0.8321, 0]], "relaxed_in": "r²SCAN", "starting_structure": "a measured one from the Crystallography Open Database"}, "ground_state": {"method": "r²SCAN", "program": "our DFT code", "energy_above_hull_meV_per_atom": 0, "magnetic_order": "none"}, "notes_on_the_results": {"notes": ["Aligned by the mean electrostatic potential, HSE06's valence-band top lies 0.67 eV below r²SCAN's, and its conduction-band bottom 0.07 eV above r²SCAN's, whose gap is 2.33 eV with the supercell's settings. Unless it is said below, a deep level stays put while those edges move, so its depth changes by that edge's shift.", "The formation energies and levels are from single points in our DFT code with r²SCAN, at the same k-point, on the structures that VASP relaxed: the perfect cell's and the defect's at a charge of +1. The elements' energies are our DFT code's too, as the chemical potentials are. The structures, the spins, the orbitals that decide which states count and the band masses are VASP's. So are r²SCAN's own gap and band edges above.", "The level (+1/0) is shallow: no deeper state of its electron was found by a search that began in PBEsol, and a hydrogen-like model with a calculated band mass of 0.42 free-electron masses binds it by roughly 0.041 eV.", "At a charge of +1, it has 3 Be at 1.63 to 1.70 Å, where N had 3 Be at 1.62 to 1.67 Å.", "At a charge of −1 the extra electrons spread widely from each of the search's usual starting structures that settled in PBEsol, whose conduction band lies too low. So four distorted starting structures were relaxed again at a k-point where that band lies 0.38 eV higher. None gave a settled structure with those electrons localised in the gap. A DX centre isn't ruled out.", "N₂ and O₂ are taken as no richer than at 1000 K and 1 bar, and all else is at 0 K. With the Fermi level less than 1.94 eV above the valence-band top its energy is below zero, so it would form until it had pushed the Fermi level back.", "Only the nearest neighbours are listed, so longer bonds may be left out. HSE06 often makes so wide a gap too narrow, by a few tenths of an eV or, in the widest, by over 2 eV, so levels may lie further from one edge or both than is given, and one just inside the true gap may be missed. The edges' error also passes into the formation energies of charged states, and of those with a shallow or localised carrier."]}, "run_times": {"this_property": ["Our DFT code, r²SCAN single point (10 atoms, 75 k-points): 5 s on 4 vCPUs (Intel Xeon 6975P-C).", "Our DFT code, HSE06 single point with band energies (10 atoms, 75 k-points, bands at 6 k-points): 44 s on 16 vCPUs (AMD EPYC).", "Our DFT code, r²SCAN single point with band energies (10 atoms, 6×6×6 k-mesh, bands at 4 k-points): 7 s on 4 vCPUs (Intel Xeon 6975P-C).", "Our DFT code, r²SCAN DFPT Γ-point phonons, permittivity and Born charges with their ground state (10 atoms, 5×5×5 k-mesh, further k-points of its own for the field's response): 14 s on 16 vCPUs (AMD EPYC).", "pydefect, finite-size charge corrections, 9 runs: 2 to 3 s each on 4 vCPUs (AMD EPYC), summing to 22 s.", "Our DFT code, r²SCAN single point, 2 runs (80 atoms, 1 k-point): 44 s (charged cell) and 51 s on 4 vCPUs (Intel Xeon).", "Its runs, timed or not, include those on the perfect crystal, and any on an element, but not those behind its hull of competing phases."]}}